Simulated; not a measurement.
{"formula": "K2NbBr2Cl4", "space_group": "C2/m", "property": "Bader charges", "method": {"name": "r²SCAN+rVV10, with Bader's analysis of the density", "program": "our DFT code", "known_error": "In our tests on over 100 crystals, our DFT code's and VASP's mean charges of an element differed by 0.01 e in the median, and by about 0.3 e at most, in perchlorates, where our DFT code's match a calculation with all the electrons."}, "notes": ["A Bader charge is not an oxidation state: in a salt it's usually smaller, and in an alloy it also counts how the atoms share the space.", "Our own script averages the atoms' charges, and gives any maximum of the density on a bond between two like atoms of a non-metal or metalloid to those atoms.", "The remaining notes are on the crystal's structure and ground state.", "Without a U, the gap in r²SCAN+rVV10 of a compound with moments on an open d shell can be several times too narrow.", "r²SCAN+rVV10 can choose the wrong magnetic order, or give one to a crystal that really has none."], "caution": "The crystal's structure or ground state is in some doubt; see the notes after the results.", "values": {"mean_charges_e": {"K": 0.88, "Nb": 2.13, "Br": -0.63, "Cl": -0.66}, "mean_basin_volumes_Å3": {"K": 21.9, "Nb": 12.3, "Br": 36.1, "Cl": 31.0}}, "structure": {"cell": {"a": 12.545, "b": 6.897, "c": 7.064, "beta": 124.23}, "sites": [["K", "4i", 0.2487, 0, 0.7729], ["Nb", "2a", 0, 0, 0], ["Br", "4i", 0.2477, 0, 0.3032], ["Cl", "8j", 0.0268, 0.2437, 0.7857]], "relaxed_in": "r²SCAN+rVV10", "starting_structure": "a calculated one from the Alexandria database"}, "ground_state": {"method": "r²SCAN+rVV10", "program": "our DFT code", "energy_above_hull_meV_per_atom": 3, "magnetic_order": "ferromagnetic", "kind_of_order_is_decided_in_this_method": false}, "notes_on_the_results": {"notes": ["The remaining notes are on the crystal's structure and ground state.", "The magnetic order is undecided, since the lowest states are too close to rank with confidence.", "The gap depends on the order: in r²SCAN+rVV10 and on the same k-points, another state, with opposed spins and no net moment, has a gap that is 0.29 eV wider."]}, "run_times": {"this_property": ["Our DFT code, r²SCAN+rVV10 single point with Bader charges (9 atoms, 144 k-points, spin-polarised): 25 s on 16 vCPUs (Intel Xeon)."]}}